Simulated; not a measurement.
{"formula": "C20H24CdCl2N8", "space_group": "P-1", "property": "Bader charges", "method": {"name": "r²SCAN+rVV10, with Bader's analysis of the density", "program": "our DFT code", "known_error": "In our tests on over 100 crystals, our DFT code's and VASP's mean charges of an element differed by 0.01 e in the median, and by about 0.3 e at most, in perchlorates, where our DFT code's match a calculation with all the electrons."}, "notes": ["Sites are numbered by element in the order of the structure's list, and are given only where an element's atoms differ by 0.05 e or more.", "A Bader charge is not an oxidation state: in a salt it's usually smaller, and in an alloy it also counts how the atoms share the space.", "Our own script averages the atoms' charges, and gives any maximum of the density on a bond between two like atoms of a non-metal or metalloid to those atoms.", "The remaining notes are on the crystal's structure and ground state.", "In a crystal of molecules, the gap in r²SCAN+rVV10 was typically 35 to 45% narrower than by G₀W₀ in our tests."], "values": {"mean_charges_e": {"Cd": 1.26, "C": 0.3, "N": -1.3, "H": 0.2, "Cl": -0.73}, "charges_of_unlike_sites_e": {"C1": -0.04, "C2": 0.51, "C3": 0.48, "C4": 0.57, "C5": 0.52, "C6": -0.05, "C7": -0.02, "C8": 0.56, "C9": -0.03, "C10": 0.48, "N1": -1.34, "N2": -1.34, "N3": -1.26, "N4": -1.27, "H1": 0.07, "H2": 0.07, "H3": 0.08, "H4": 0.07, "H5": 0.07, "H6": 0.42, "H7": 0.44, "H8": 0.07, "H9": 0.46, "H10": 0.07, "H11": 0.44, "H12": 0.07}, "mean_basin_volumes_Å3": {"Cd": 15.5, "C": 10.2, "N": 15.4, "H": 5.3, "Cl": 31.3}}, "structure": {"cell": {"a": 7.77, "b": 8.561, "c": 10.309, "alpha": 68.16, "beta": 68.64, "gamma": 63.93}, "sites": [["Cd", "1a", 0, 0, 0], ["C", "2i", 0.0563, 0.5325, 0.7725], ["C", "2i", 0.1374, 0.1226, 0.6559], ["C", "2i", 0.1309, 0.3662, 0.1592], ["C", "2i", 0.1392, 0.2413, 0.0973], ["C", "2i", 0.1991, 0.6796, 0.84], ["C", "2i", 0.2216, 0.5552, 0.7736], ["C", "2i", 0.2308, 0.1936, 0.5175], ["C", "2i", 0.3758, 0.1057, 0.7488], ["C", "2i", 0.402, 0.223, 0.4951], ["C", "2i", 0.4807, 0.1767, 0.6123], ["N", "2i", 0.0205, 0.78, 0.9025], ["N", "2i", 0.2086, 0.0817, 0.7694], ["N", "2i", 0.3006, 0.382, 0.1558], ["N", "2i", 0.3446, 0.8073, 0.4034], ["H", "2i", 0.0038, 0.0965, 0.6782], ["H", "2i", 0.0698, 0.4354, 0.7221], ["H", "2i", 0.1719, 0.2235, 0.4272], ["H", "2i", 0.2811, 0.1571, 0.0458], ["H", "2i", 0.324, 0.701, 0.8444], ["H", "2i", 0.2884, 0.7344, 0.4987], ["H", "2i", 0.2869, 0.5042, 0.1593], ["H", "2i", 0.3686, 0.4741, 0.7258], ["H", "2i", 0.3199, 0.8022, 0.315], ["H", "2i", 0.4308, 0.0669, 0.8432], ["H", "2i", 0.4203, 0.3319, 0.0795], ["H", "2i", 0.4771, 0.2768, 0.3871], ["Cl", "2i", 0.3213, 0.7861, 0.0971]], "relaxed_in": "r²SCAN+rVV10", "starting_structure": "a measured one from the Crystallography Open Database"}, "ground_state": {"method": "r²SCAN+rVV10", "program": "our DFT code", "energy_above_hull_meV_per_atom": 166, "magnetic_order": "none"}, "notes_on_the_results": {"notes": ["The basins leave out 4% of the cell, where the density is under 0.001 electrons per bohr³.", "The remaining notes are on the crystal's structure and ground state.", "Its volume ends 6% smaller than in the measured structure from which it began. The calculation leaves out thermal and zero-point expansion."]}, "run_times": {"this_property": ["Our DFT code, r²SCAN+rVV10 single point with Bader charges (55 atoms, 80 k-points): 37 s on 16 vCPUs (AMD EPYC)."]}}